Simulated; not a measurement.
{"formula": "LaYAlSi", "space_group": "Amm2", "property": "magnetic ground state among collinear orders", "method": {"name": "r²SCAN", "program": "dft", "known_error": "On metals with no moment on V to Ni or in an f shell in our tests, it told rightly whether a magnet has a net moment or is an antiferromagnet in 4 of 7, gave moments to 7 of 18 that have no magnetic order, and made weak magnets' moments several times too large. Its competing phases and elements may have used any of our builds. Put on one zero, their energies agreed within 0.13 meV per atom in nine of ten, but about one magnetic run in fifty ended in another state."}, "notes": ["The moments are spins alone, and a site's is that within a sphere whose radius is about 0.4 of its atom's shortest bond.", "The polarisation is averaged over about 0.1 eV."], "caution": "Some of these results are doubtful; see the notes after them.", "structure": {"cell": {"a": 4.068, "b": 4.472, "c": 11.273}, "sites": [["La", "2a", 0, 0, 0], ["Y", "2b", 0.5, 0, 0.2822], ["Al", "2b", 0.5, 0, 0.5814], ["Si", "2a", 0, 0, 0.718]], "relaxed_in": "r²SCAN", "starting_structure": "a calculated one from the Alexandria database"}, "values": {"magnetic_order": "ferromagnetic", "kind_of_order_is_decided_in_this_method": false, "net_moment_μB_per_formula_unit": 0.54, "magnetisation_T": 0.061, "site_moments_μB": {"La": 0.09, "Y": 0.1}, "spin_polarisation_at_fermi_level_percent": 13, "list_of_orders": [{"order": "parallel spins", "energy_meV_per_magnetic_atom": 0}, {"order": "no moments", "energy_meV_per_magnetic_atom": 15.1}]}, "ground_state": {"method": "r²SCAN", "program": "dft", "energy_above_hull_meV_per_atom": 32}, "notes_on_the_results": {"notes": ["By their coarse meshes of k-points, the list's energies can be several meV off.", "The magnetic order is undecided, since a rougher run with opposed spins, which are slight within the atomic spheres, ended near or below parallel spins and wasn't followed up. The values are for the lowest of the other states. DFT often gives a metal weak moments that the real one lacks, so this one's may not be real.", "No state is clearly lower than this one, of those found from six collinear starts. The list's distances and energies, per La or Y atom, are from rougher runs with fewer k-points, on the structure relaxed from parallel spins. With the two compared states relaxed and with the full k-points, the best other state lies 14.8 meV per La or Y atom higher. One rougher run, whose opposed spins are slight within the atomic spheres, ended 1.4 meV per La or Y atom below parallel spins, and isn't counted among the other states. So parallel spins may lead by less or not at all."]}}